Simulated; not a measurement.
{"formula": "Ga2O3", "space_group": "R-3", "property": "electric field gradients and quadrupole couplings", "method": {"name": "r²SCAN", "program": "dft", "known_error": "In our tests on 74 crystals, 83 quadrupole couplings of various elements lay typically 10% from the measured ones, and within 25% four times in five, though small ones can be far off."}, "notes": ["The gradients are for atoms at rest. Vzz is the tensor's principal value of largest size. A coupling is the size of eQVzz/h, for the isotope's tabulated quadrupole moment Q (Stone, IAEA, INDC(NDS)-0833, 2021). A site's number counts its element's sites in the structure's order.", "The remaining notes are on the crystal's structure and ground state.", "The gap in r²SCAN is typically 20 to 30% too narrow, by our tests."], "caution": "The crystal's structure or ground state is in some doubt; see the notes after the results.", "structure": {"cell": {"a": 5.024, "c": 13.85}, "sites": [["Ga", "3a", 0, 0, 0], ["Ga", "3b", 0, 0, 0.5], ["Ga", "6c", 0, 0, 0.2005], ["O", "18f", 0.0145, 0.3133, 0.0913]], "relaxed_in": "r²SCAN", "starting_structure": "a calculated one from the Alexandria database"}, "values": {"sites": {"Ga1": {"Vzz_1e21_V_per_m2": -2.04, "asymmetry": 0.0, "Vzz_axis": "along c", "isotope": "69Ga", "quadrupole_coupling_size_MHz": 8.44, "highest_NQR_line_MHz": 4.22}, "Ga2": {"Vzz_1e21_V_per_m2": 1.44, "asymmetry": 0.0, "Vzz_axis": "along c", "isotope": "69Ga", "quadrupole_coupling_size_MHz": 5.95, "highest_NQR_line_MHz": 2.97}, "Ga3": {"Vzz_1e21_V_per_m2": 8.44, "asymmetry": 0.0, "Vzz_axis": "along c", "isotope": "69Ga", "quadrupole_coupling_size_MHz": 34.9, "highest_NQR_line_MHz": 17.4}, "O": {"Vzz_1e21_V_per_m2": -5.24, "asymmetry": 0.41, "isotope": "17O", "quadrupole_coupling_size_MHz": 3.24, "highest_NQR_line_MHz": 0.944}}}, "ground_state": {"method": "r²SCAN", "program": "dft", "energy_above_hull_meV_per_atom": 88, "magnetic_order": "none"}, "notes_on_the_results": {"notes": ["By Löwdin's projections, Ga1's p orbital along the axis of Vzz holds 0.44 electrons, and the two across it 0.41 each on average; Ga2's p orbital along the axis of Vzz holds 0.42 electrons, and the two across it 0.43 each on average; Ga3's p orbital along the axis of Vzz holds 0.38 electrons, and the two across it 0.43 each on average. These counts move charge from anions to cations, so they compare only between sites with like neighbours, and to about 0.03 electron. In our tests an imbalance of under 0.2 electron followed the gradient poorly.", "The remaining notes are on the crystal's structure and ground state.", "The crystal lies 88 meV per atom above another structure of this formula, a measured one (COD 2004987) in space group C2/m."]}, "run_times": {"this_property": ["r²SCAN single point with electric field gradients (10 atoms, 432 k-points): 9 s on 4 vCPUs (AMD EPYC).", "r²SCAN single point (10 atoms, 432 k-points): 20 s on 4 vCPUs (Intel Xeon).", "Together these used 1.9 vCPU-minutes."]}}